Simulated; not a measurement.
{"formula": "CaBiO2Cl", "space_group": "P2_1/m", "property": "a calculation that gave no result", "of": {"calculation": "a search for hops in a learned potential", "settings": {"ion": "Ca", "by": "interstitial"}}, "method": {"name": "a search for hops in a learned potential, for the crystal as relaxed in r²SCAN", "program": "UPET 0.3.1, and the DFT code"}, "notes": ["The remaining notes are on the crystal's structure and ground state.", "With spin–orbit coupling a gap in r²SCAN is usually too narrow, so it needn't be nearer the real one than the gap without."], "structure": {"cell": {"a": 6.432, "b": 4.106, "c": 7.758, "beta": 104.89}, "sites": [["Ca", "2e", 0.1727, 0.25, 0.4219], ["Bi", "2e", 0.1769, 0.25, 0.9076], ["O", "2e", 0.9725, 0.25, 0.098], ["O", "2e", 0.9906, 0.25, 0.6454], ["Cl", "2e", 0.5593, 0.25, 0.3187]], "relaxed_in": "r²SCAN", "starting_structure": "a calculated one from the Materials Project"}, "ground_state": {"method": "r²SCAN", "program": "dft", "energy_above_hull_meV_per_atom": 0, "magnetic_order": "none"}, "notes_on_the_results": {"notes": ["No barrier is given for interstitial Ca, since the search in the learned potential failed to reach the saddle of a hop that may decide the barrier, and a second search, in PET-OMat, gave no sound path either. So DFT had no sound path to calculate. The search ran in the learned potential PET-MAD, in a supercell of 60 atoms that repeats every 8.7 Å, with the crystal's lattice held. The interstitial and its saddles were then relaxed again in a cell of 240 atoms (17.4 Å), whose energies are given. The potential has no notion of charge. The interstitial can rest in several forms. Form A is at (0.34, 0.75, 0.20), with 2 O at 2.27 to 2.34 Å and 2 Cl at 2.62 Å. Form B, which is 0.41 eV higher, is at (0.41, 0.75, 0.07), with 1 O at 2.25 Å and 3 Cl at 2.66 to 2.78 Å. Energies are counted from the interstitial's lowest form. The interstitial's lowest hops are one from form A to form B, of 4.28 Å, with its saddle at 1.43 eV in the smaller cell; one from form A to form B, in which 2 atoms move, but not in step, by 5.22 and 3.70 Å, at 1.47 eV; one from form A to form B, in which 2 atoms move together, by 4.00 and 3.70 Å, at 1.49 eV; one from form A to form B, in which 2 atoms move, but not in step, by 4.14 and 3.01 Å, at 1.49 eV; one from form A to form A, of 4.11 Å along b, at 1.49 eV. A saddle that is given only for the smaller cell couldn't be followed into the larger. Of 31 candidate hops, 17 were followed to a saddle. The search dropped 1 of the 31 beforehand, for lying over about 5 eV halfway or for sliding to another resting place. As the potential relaxes them, without DFT, the hops that it followed to a saddle cross the crystal along b at 1.43 eV, which is at best an upper limit. That figure doesn't count as a value. Halfway along, and roughly relaxed by the potential in the smaller cell, one hop whose saddle wasn't reached lies at 0.32 eV. The search broke down there, so that is no result. The search was then repeated with PET-OMat as the potential. As the potential relaxes them, without DFT, the hops that it followed to a saddle cross the crystal along b at 1.17 eV, which fails a check and may be far off. That figure doesn't count as a value. Halfway along, and roughly relaxed by the potential in the smaller cell, one hop whose saddle wasn't reached lies at 0.53 eV (though its saddle is probably over 0.68). The search broke down there, so that is no result. Every barrier, place, length and energy here, but the perfect crystal's, comes from structures that the learned potential relaxed and DFT didn't. Fixed settings of the search for hops, unless a run says otherwise: BFGS relaxes the defect's forms to 0.015 eV/Å or for 150 steps, whichever comes first. Each hop is first relaxed halfway along, in up to 5 of the roomiest ways past the atoms in between. Only hops that may bear on a barrier, and a few more, get a band, by one of those ways. Another way gets one only if its middle lies below that band's top, so a lower way can be missed. A band starts with 5 to 9 images between its ends, and has springs of 1 eV/Å² and the improved tangent. FIRE moves it to 0.3 eV/Å or for 25 steps, and then, with its top image climbing and looser limits for the others, to 0.04 eV/Å or for 80 steps. A band that passes a resting place is split there. A top image that hasn't settled is then moved on its own, by BFGS. A hop is given up if its ends relax to other places, if over 0.12 eV/Å is left on its top image, or if an atom jumps over 2.2 Å between images. In a larger cell BFGS relaxes each form and saddle to 0.01 eV/Å or for 110 steps, with a saddle kept from moving along its unstable mode, or along its band if none is found. It counts as lost there if its fastest atom's distance to one of its 4 nearest neighbours changes by over 0.3 Å. Any band still running 120 minutes into the search is stopped, and so is any relaxation at 180 minutes. Fixed settings of the denser bands in PET-MAD: up to 12 hops that still have no saddle, and may decide the easiest path or the barrier that was asked for, get such bands from two starts, and keep the lower. Those have 7 to 35 images between their ends, whatever number the run has set, and springs of 5 eV/Å². FIRE moves them whole for up to 250 steps, and only then do their top images climb, by BFGS. They are given up 220 minutes into the search, and in this potential the search's other two limits on time are 180 minutes longer than usual. Within one search, any second potential only recalculates the energies, with no atom moved, and its figures aren't given here.", "The remaining notes are on the crystal's structure and ground state.", "Without spin–orbit coupling, a wide gap in r²SCAN of an oxide of Bi is typically within about 10% of the measured edge of absorption."]}, "run_times": {"this_calculation": ["The learned potential PET-MAD, relaxations and nudged elastic bands for an interstitial's hops, then single points of the smaller cell in PET-OMat (61 atoms, at least 17 paths, minima and saddles relaxed again with 241 atoms): 4.5 h on 16 vCPUs (AMD EPYC).", "The learned potential PET-OMat, relaxations and nudged elastic bands for an interstitial's hops, then single points of the smaller cell in PET-MAD (61 atoms, at least 19 paths, minima and saddles relaxed again with 241 atoms): 1.7 h on 16 vCPUs (AMD EPYC).", "Together these used 99 vCPU-hours."]}}